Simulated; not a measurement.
{"step": "CH2CHCO* + O* → CHCHCO* + OH*", "face": "Rh(111)", "about": "Part of a network of reactions for the thermal atomic layer deposition of Rh on itself. The slab was cut from the crystal at rev-vdW-DF2's lattice (a = 3.811 Å), and is 6.6 Å thick, with its lowest 50% of atoms held. In rev-vdW-DF2's tests of this slab with Cl, CO and an adatom, a finer k-mesh than the energies' moved an energy of adsorption by up to 0.01 eV (0.6%), a wider cell (where the site was the same) by 0.04 eV (2.1%), and more held layers by 0.06 eV (3.0%), where the percentages are of those energies' mean size. The clean slab has no moment in rev-vdW-DF2, but r²SCAN+rVV10 has a magnetic state that is 3 meV an atom lower, which isn't used.", "method": "Plane-wave PAW DFT in our DFT code. rev-vdW-DF2 made the structures and vibrations, from starts that learned potentials proposed, and r²SCAN+rVV10, optB88-vdW and RPBE are single points on those structures. optB88-vdW is close kin to rev-vdW-DF2, so their agreement shows little, and RPBE has no dispersion, so it binds large fragments too weakly. A star marks what is adsorbed. Each fragment is alone in its cell on a clean face, where a film that grows is crowded and rough. Energies are electronic, with no zero-point energy unless they say so. The slab is Rh64, with its lowest 32 atoms held, in a cell of 1.01 nm² by 22.5 Å, with a dipole correction. Its k-mesh is 2×2 shifted for structures and 3×3 shifted for energies, which are extrapolated from a Gaussian smearing of 0.2 eV. Each energy had a search for lower electronic states. rev-vdW-DF2's also tested for a magnet, and the other methods have spin only where it found one. Wavenumbers are with the slab held still, so by the reduced mass the stretch of a bond to one of its atoms is too low, by up to about half where that atom is much the lighter. Reactants and products are each at their lowest found, and apart, from runs that aren't among those timed here. Atoms count as bonded within 1.22 times the sum of their covalent radii plus 0.1 Å, and hollows of different stacking aren't told apart.", "search": "The learned potential PET-MAD began 18 scans and 40 guesses with the bonds half made, and refined the lowest, which it also tried at 24 other places. Another learned potential climbed from 32 copies of the lowest tops. DFT tried 3 of the lowest paths, and a lower one may exist. Moves between sites and conformers are taken to be faster than the step. One calculator jumped between all these structures, which is the likely cause of any warning on its trajectory's energy.", "known_errors": ["Against 15 barriers of small molecules on Ru, Rh, Ir and NiAl, derived from measurements (three are those of functionals that match molecular beams, one of them RPBE), the mean absolute error was 0.41 eV (46% of the mean size) in rev-vdW-DF2, 0.50 (55%) in r²SCAN+rVV10, 0.35 (39%) in optB88-vdW and 0.16 (18%) in RPBE. On average rev-vdW-DF2 put the 7 from the gas 0.56 eV (77%) too low, the 5 splittings on the surface 0.29 eV (31%) too low and the 3 recombinations 0.28 eV (22%) too high. In rev-vdW-DF2, 29 differences between them of over 0.2 eV (0.87 on average) were 58% off, and 86% had the right sign. So rev-vdW-DF2 missed our pass mark (0.2 eV and 25%, with differences under 50% off and 85% right in sign). RPBE met it. Trends between faces are barely tested. No measured case had a halogen, a precursor or a large ligand, or was on Mo or a silicide.", "A random 162 steps were searched again on PET-MAD alone, about three times as hard and from another seed. In rev-vdW-DF2 its top was over 0.1 eV lower (about 14% of a typical barrier) in 24, and that much higher in 11. Only 10 of the lower ones were converged saddles that lead to the products, and those were at most 0.5 eV lower.", "As a test of the program alone, VASP made r²SCAN+rVV10 single points on the same structures for 1099 steps of smaller fragments without spin. Its barriers differed from our DFT code's by a mean 0.004 eV (0.6% of their mean size), and by at most 0.03."], "outcome": "The top is a saddle that was converged on DFT's forces, with a negative curvature along its mode. DFT relaxations from its two sides gave the structures before and after it. Those could stop at 0.05 eV/Å, so either may be a shelf and no true minimum.", "top_above_the_reactants_eV": {"rev-vdW-DF2": 1.46, "r²SCAN+rVV10": 1.58, "optB88-vdW": 1.5, "RPBE": 1.51, "range": "0.12 eV, 8% of their mean size (0.12 eV without RPBE)"}, "reaction_energy_eV": {"rev-vdW-DF2": 0.27, "r²SCAN+rVV10": 0.15, "optB88-vdW": 0.35, "RPBE": 0.4, "range": "0.25 eV, 85% of their mean size (0.20 eV without RPBE)", "signs": "agree"}, "rates": {"about": "By transition-state theory, at kT/h over the highest in free energy of the top and the two sides, with no tunnelling, diffusion or count of equivalent paths. Where two fragments meet, a constant is per site, and is to be multiplied by both coverages. The adsorbate's atoms vibrate harmonically on a rigid slab, with imaginary modes and those under 50 cm⁻¹ raised to that, which understates the entropy of what is loosely bound.", "°C": [200, 300, 400], "forward": {"rev-vdW-DF2_zero_point_change_to_the_top_eV": -0.17, "rev-vdW-DF2_prefactor_over_the_top_at_300_°C_per_s": "1.4e+13", "log10_rate_constant_per_s": {"rev-vdW-DF2": [-0.7, 1.8, 3.5], "r²SCAN+rVV10": [-2.0, 0.7, 2.6], "optB88-vdW": [-1.2, 1.4, 3.2], "RPBE": [-1.3, 1.3, 3.1], "range": [1.3, 1.1, 0.9], "range_without_RPBE": [1.3, 1.1, 0.9]}}, "backward": {"rev-vdW-DF2_zero_point_change_to_the_top_eV": -0.12, "rev-vdW-DF2_prefactor_over_the_top_at_300_°C_per_s": "5.9e+12", "log10_rate_constant_per_s": {"rev-vdW-DF2": [1.4, 3.4, 4.8], "r²SCAN+rVV10": [-1.2, 1.2, 3.0], "optB88-vdW": [1.7, 3.7, 5.0], "RPBE": [2.2, 4.1, 5.4], "range": [3.4, 2.9, 2.4], "range_without_RPBE": [2.9, 2.5, 2.0]}}}, "in_rev-vdW-DF2": {"apart": {"CH2CHCO*": "C to 1 Rh (×2); C to 3 Rh; O to 1 Rh", "O*": "O to 3 Rh", "CHCHCO*": "C to 3 Rh (×2); C to 1 Rh; O to 1 Rh", "OH*": "O to 3 Rh"}, "along_the_path": {"before": {"eV_against_the_top_on_the_structures_mesh": -1.41, "parting_C1–H3_Å": 1.1, "forming_H3–O8_Å": 2.86, "bonded": "C to 1 Rh (×2); C to 3 Rh; O to 1 Rh; O to 3 Rh"}, "top": {"eV_against_the_top_on_the_structures_mesh": 0.0, "parting_C1–H3_Å": 1.38, "forming_H3–O8_Å": 1.3, "bonded": "C to 1 Rh (×2); C to 3 Rh; O to 1 Rh; O to 2 Rh"}, "after": {"eV_against_the_top_on_the_structures_mesh": -1.07, "parting_C1–H3_Å": 2.87, "forming_H3–O8_Å": 0.98, "bonded": "C to 3 Rh (×2); C to 1 Rh; O to 1 Rh; O to 2 Rh"}}, "at_the_top": {"bonds_to_the_slab_Å": {"C1–Rh(s)": [2.05], "C4–Rh(s)": [2.4], "C6–Rh(s)": [2.03, 2.19, 2.51], "O7–Rh(s)": [2.11], "O8–Rh(s)": [2.01, 2.04]}, "own_bonds_Å": {"C1–H2": 1.1, "C1–H3": 1.38, "C1–C4": 1.42, "C4–H5": 1.1, "C4–C6": 1.45, "C6–O7": 1.29}, "bader_charge_e": -1.07, "bader_charges_e": {"C1": -0.25, "H2": 0.04, "H3": 0.38, "C4": -0.05, "H5": 0.07, "C6": 0.55, "O7": -0.99, "O8": -0.81}, "work_function_eV": {"clean": 5.43, "with_it": 5.33}, "d_band_centre_of_the_bonded_atoms_when_clean_eV": -1.77, "largest_move_of_a_slab_atom_Å": 0.12, "wavenumbers_cm-1": "1635i 107 152 195 236 288 332 366 405 443 499 540 569 722 850 966 1088 1120 1182 1271 1311 1358 2980 3004", "structure_Å": "C1 0.00 0.00 1.99; H2 -0.63 -0.69 2.57; H3 1.23 -0.62 1.91; C4 -0.23 1.38 2.27; H5 -0.89 1.68 3.10; C6 0.51 2.44 1.63; O7 0.51 3.67 2.04; O8 2.28 -1.34 1.61; Rh(s) 0.28 -0.29 -0.02; Rh(s) -1.02 2.04 0.11; Rh(s) 1.73 2.05 0.06; Rh(s) 0.38 4.42 0.07; Rh(s) 3.07 -0.30 0.08; Rh(s) 1.72 -2.60 0.10"}}, "run_times": ["a search for a fragment's poses with the learned potential PET-MAD (71 atoms): 310 s on 16 vCPUs (AMD EPYC).", "a search for a step's saddles with the learned potential PET-MAD (72 atoms): 1,519 s on 16 vCPUs (Intel Xeon).", "rev-vdW-DF2 search for a saddle and its ends in our DFT code, with the learned potential PET-MAD choosing the steps (72 atoms): 617 s on 16 vCPUs (AMD EPYC).", "rev-vdW-DF2 relaxation of a slab in our DFT code (64 atoms): 27 s on 16 vCPUs (AMD EPYC).", "rev-vdW-DF2 single point on a slab in our DFT code, with a search for lower electronic states, 3 runs (64 to 72 atoms): 21 to 269 s each on 16 vCPUs (AMD EPYC).", "r²SCAN+rVV10 single point on a slab in our DFT code, with a search for lower electronic states, 2 runs (64 to 72 atoms): 103 to 169 s each on 16 vCPUs (AMD EPYC).", "optB88-vdW single point on a slab in our DFT code, with a search for lower electronic states, 2 runs (64 to 72 atoms): 43 to 65 s each on 16 vCPUs (AMD EPYC).", "RPBE single point on a slab in our DFT code, with a search for lower electronic states, 2 runs (64 to 72 atoms): 26 to 57 s each on 16 vCPUs (AMD EPYC).", "searches for saddles and their ends with a learned potential, and not DFT (72 atoms): 19 s on one shared H100.", "rev-vdW-DF2 force constants of an adsorbate by finite differences in our DFT code, 2 runs (72 atoms): 312 to 460 s each on 16 vCPUs (AMD EPYC)."]}